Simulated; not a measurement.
{"series": "Loss of Me from AsMeₙ as a radical, in the gas", "what_changes": "the number of ligands, n", "about": "These values are gathered from the members' own records, and the series may have further members that aren't given here. A pair of members is compared in the methods that have both. The methods disagree on it if two put it in opposite orders, each by more than any stated margin, and it's otherwise too close to tell if one is within that margin. Signs are counted likewise. A percentage is null where the mean size is within the margin. Agreement between methods doesn't show that they're right.", "quantities": [{"quantity": "the reaction's enthalpy at 298 K, in kJ/mol", "methods_and_checks": ["Single points, in Gaussian bases, on PBE0-D3(BJ) structures, with shared vibrational and spin–orbit terms. CCSD(T) is in a triple-zeta basis, with MP2's correction to quadruple zeta. A member may never have been made. The check that follows covers only the members that are marked as within it. On 36 measured main-group bond enthalpies (nearly all to H, halogens or alkyls, and none of them to Ga or In), ωB97M-V is off by a mean of 10 kJ/mol (3.1%), and passes the marks that were set beforehand."], "members": [{"member": "AsMe3", "note": "It's within the check.", "ωB97M-V": 271.2, "PBE0-D3(BJ)": 266.8, "r²SCAN-D4": 250.1, "ωB97M(2)": 279.4, "CCSD(T)": 271.3}, {"member": "AsMe2", "note": "It's within the check.", "ωB97M-V": 251.8, "PBE0-D3(BJ)": 250.0, "r²SCAN-D4": 236.2, "ωB97M(2)": 255.6, "CCSD(T)": 245.7}, {"member": "AsMe", "note": "It's within the check.", "ωB97M-V": 237.2, "PBE0-D3(BJ)": 239.3, "r²SCAN-D4": 229.6, "ωB97M(2)": 236.3, "CCSD(T)": 224.1}], "agreement": {"margin": 4.0, "all methods": {"on_each_member's_sign": {"agree": 3, "disagree": 0}, "on_each_pair's_order": {"agree": 3, "disagree": 0}}, "PBE0-D3(BJ) against ωB97M-V": {"on_each_member's_sign": {"agree": 3, "disagree": 0}, "on_each_pair's_order": {"agree": 3, "disagree": 0}, "mean_difference": -1.37, "mean_absolute_difference_as_percent_of_the_mean_size": 1.1, "mean_absolute_difference_in_changes_between_members_as_percent_of_their_mean_size": 19.1}, "r²SCAN-D4 against ωB97M-V": {"on_each_member's_sign": {"agree": 3, "disagree": 0}, "on_each_pair's_order": {"agree": 3, "disagree": 0}, "mean_difference": -14.8, "mean_absolute_difference_as_percent_of_the_mean_size": 5.8, "mean_absolute_difference_in_changes_between_members_as_percent_of_their_mean_size": 39.7}, "ωB97M(2) against ωB97M-V": {"on_each_member's_sign": {"agree": 3, "disagree": 0}, "on_each_pair's_order": {"agree": 3, "disagree": 0}, "mean_difference": 3.7, "mean_absolute_difference_as_percent_of_the_mean_size": 1.7, "mean_absolute_difference_in_changes_between_members_as_percent_of_their_mean_size": 26.8}, "CCSD(T) against ωB97M-V": {"on_each_member's_sign": {"agree": 3, "disagree": 0}, "on_each_pair's_order": {"agree": 3, "disagree": 0}, "mean_difference": -6.37, "mean_absolute_difference_as_percent_of_the_mean_size": 2.5, "mean_absolute_difference_in_changes_between_members_as_percent_of_their_mean_size": 38.8}}}, {"quantity": "the length of the bond that breaks, in Å", "methods_and_checks": ["Relaxed in PBE0-D3(BJ), in the DFT code. On 33 measured gas-phase bond lengths, PBE0-D3(BJ) is off by a mean of 0.009 Å (0.5%), and passes the marks that were set beforehand."], "members": [{"member": "AsMe3", "PBE0-D3(BJ)": 1.963}, {"member": "AsMe2", "PBE0-D3(BJ)": 1.963}, {"member": "AsMe", "PBE0-D3(BJ)": 1.961}]}]}